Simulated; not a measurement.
{"formula": "Co7Al", "space_group": "Fm-3m", "property": "magnetic moments under pressure", "method": {"name": "r²SCAN, from cells of slightly less and more volume with the shape and atoms relaxed, at 0 K", "program": "dft", "known_error": "In our tests of r²SCAN on three strongly magnetic metals, the net moment's fall with pressure was within 12% of the measured one in two of them, but three times too small in YFe₂, and in 29 crystals whose d ln m/d ln V was 1 or more, another meta-GGA found no magnetic order in half, and typically differed by a factor of two in the rest."}, "notes": ["The remaining notes are on the crystal's structure and ground state.", "r²SCAN puts the magnetic metals Cr, Fe and Co too low in energy beside many of their compounds, so one that has been made can seem unstable, most of all where that element is among its competing phases.", "r²SCAN can give a metal moments that are too large, or that the real one lacks, and can choose the wrong order."], "values": {"log_moment_slope_with_log_volume": 0.46, "hydrostatic_bulk_modulus_GPa": 196}, "structure": {"cell": {"a": 7.085}, "sites": [["Co", "4a", 0, 0, 0], ["Co", "24d", 0, 0.25, 0.25], ["Al", "4b", 0.5, 0.5, 0.5]], "relaxed_in": "r²SCAN", "starting_structure": "a calculated one from the Alexandria database"}, "ground_state": {"method": "r²SCAN", "program": "dft", "energy_above_hull_meV_per_atom": 69, "magnetic_order": "ferromagnetic"}, "notes_on_the_results": {"notes": ["With 2% less and more volume (steps of 0.02 in ln V), and the shape and atoms relaxed, in the same magnetic order, the pressure changes by +4.12 and −3.73 GPa, which is a bulk modulus of 196 GPa.", "The integral of the spin density's size, which is 1.67 μB per atom, changes by −0.90% when squeezed and by +0.93% when stretched, so d ln m/d ln V is 0.46. The net moment changes by −0.081 and +0.088 μB per formula unit."]}, "run_times": {"this_property": ["r²SCAN relaxation in a fixed cell, 3 runs (8 atoms, 1,024 k-points, spin-polarised, 1 step): 8 to 10 s each on 16 vCPUs (AMD EPYC), summing to 27 s."]}}